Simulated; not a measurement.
{"material": "amorphous SiO₂/largely crystalline HfO₂ with an oxide layer of 75% Sr and 25% Lu", "family": "dipole layers between amorphous silica and largely crystalline hafnia", "design": {"dopant": "Sr", "codopant": "Lu", "share": 25}, "added_cations_1e14_per_cm2": {"Lu": 1.81, "Sr": 5.44}, "method": "Learned potentials made this structure. NEP89 quenched the two films, and PET-MAD relaxed them, and then, with every mass set to 25 u, melted the middle of the stack at 5000 K, held it at 3200 K for 4.5 ps, cooled it to 1400 K in 9 ps and then to 100 K, and relaxed it. r²SCAN at 500 eV (PAW, Γ point, dipole correction) then relaxed it for up to 12 steps, towards 0.12 eV/Å. Atoms tagged 0 stayed where the potentials put them, and those tagged 2 moved as one body. The undoped stacks' and crystalline oxides' values were calculated beforehand in the DFT code, with the same PAW files. A threshold shift is the vacuum step of a blank, which is the same stack with a layer of HfO₂, less this stack's.", "check_against_measurements": "This method missed its check: for six elements, differences between mean shifts were 0.32 V off, where 0.25 was allowed and predicting no change gives 0.44. That supports a large change's direction, and not its size. The other quantities are unchecked. No measured shift was compared for Lu. Measured with Sr alone, in other stacks: the most negative of five caps of unknown dose (Kirsch et al., Applied Physics Letters, 2008), whose shifts were 0.25 to 0.6 V in size (Sivasubramani et al., VLSI Symposium 2007).", "limits": "There is no silicon channel, gate metal or fixed charge, and the layer was put at the interface by hand. The potentials have no explicit long-range electrostatics. PET-MAD's energies favour large dipoles more than r²SCAN's do, so it probably exaggerates differences between layers. The slab's free faces can set its gap. The melt's height is fixed by an assumed volume for each oxide, which the added thickness mostly repeats.", "note": "This is one small glass. Its step scatters from glass to glass by 0.6 to 1.2 V, depending on the layer, so only the mean of many is a prediction. A state's shares are as the DFT code divides it among the atoms, and another division would give other shares.", "zero_of_the_shifts": "The blank only adds HfO₂ to HfO₂, which should shift nothing, yet its vacuum step lies 0.26 ± 0.05 V from that of the stack with no layer, for an unknown cause. So the zero of these shifts is unsure by about that much, and those from the blank were mostly more negative than the measured ones.", "threshold_shift_of_all_cells_V": {"mean": -1.041, "standard_error": 0.085, "cells": 128, "mean_from_the_stack_with_no_layer": -0.776}, "r2SCAN": {"vacuum_step_hafnia_less_silica_eV": -1.243, "slab_gap_eV": 3.873, "highest_filled_state_shares": {"O": 0.95, "Si": 0.03, "Hf": 0.0, "Sr": 0.02, "Lu": 0.0}, "lowest_empty_state_shares": {"O": 0.56, "Si": 0.03, "Hf": 0.19, "Sr": 0.11, "Lu": 0.11}, "threshold_shift_V": -0.618, "largest_force_left_eV_per_angstrom": 0.081, "dopants": {"Lu": {"effective_coordination_number": 5.54, "oxygen_bond_angstrom": 2.216, "share_of_its_oxygens_on_Si": 0.15, "share_of_its_oxygens_on_Hf": 0.92}, "Sr": {"effective_coordination_number": 4.88, "oxygen_bond_angstrom": 2.487, "share_of_its_oxygens_on_Si": 0.29, "share_of_its_oxygens_on_Hf": 0.76}}, "Si_O_Si_bridges": 44, "oxygens_on_one_Si": 8, "O_O_bonds": 0}, "structure_from_the_learned_potentials": {"cell_angstrom": [10.5, 10.5, 29.0], "elements": "O O O O Si O Si O O O O O Si O O Si Si Si O Si Si O O O Si O Si O O Si O O O Si O O O O O Si Si O O Si O O O O O Si Si O O O O O O Si Si O Si O O O Si Si O O Si O O Si O Hf Hf O O O O O O O O O O O O Hf O O Hf Hf O O O Hf Hf O O Hf O Hf Hf O Hf Hf Hf Hf O O Hf O Hf O O O O O O O O O O Hf O O O O Hf Hf Hf Hf O O O O Hf O Hf O O Hf O O Sr Lu O O O Sr Sr O O Lu Sr O O Sr O Sr O", "tags": "01001111001000010100011011110001001000001110110010001011111100011010110121211222221112211222122211121112112111222212111121112122211212222221211111111111111111111", "positions_angstrom": [[7.958, 3.794, 7.649], [6.127, 8.564, 10.111], [5.118, 6.359, 5.349], [9.864, 5.05, 6.098], [2.897, 9.717, 9.573], [0.635, 2.862, 9.652], [7.546, 4.091, 13.019], [5.362, 1.513, 11.186], [9.252, 0.925, 7.8], [0.346, 1.408, 5.667], [4.794, 6.708, 14.95], [6.62, 9.999, 7.663], [1.799, 3.466, 8.611], [5.679, 4.941, 7.438], [5.818, 0.955, 5.49], [0.839, 7.71, 11.891], [1.825, 1.175, 6.345], [6.265, 8.459, 11.731], [1.164, 7.209, 6.556], [4.845, 2.131, 6.041], [5.746, 4.946, 5.805], [6.431, 3.396, 9.711], [5.0, 0.309, 16.229], [1.703, 10.051, 6.35], [0.833, 1.483, 10.513], [7.814, 8.242, 12.147], [8.633, 6.868, 11.906], [6.216, 4.847, 13.663], [5.318, 7.782, 7.679], [0.31, 5.913, 7.13], [3.46, 8.271, 6.004], [8.525, 3.522, 14.15], [8.858, 8.914, 8.829], [5.643, 9.071, 8.612], [3.252, 8.935, 10.994], [2.117, 8.838, 8.429], [7.311, 4.863, 5.34], [4.976, 3.59, 5.289], [1.847, 2.175, 7.633], [2.095, 8.552, 6.831], [9.597, 7.568, 9.375], [5.83, 9.807, 12.519], [7.633, 0.902, 9.934], [9.296, 1.217, 6.171], [10.027, 7.139, 12.653], [3.115, 3.778, 9.423], [4.357, 10.012, 8.93], [9.771, 6.56, 8.155], [8.607, 6.712, 10.313], [6.4, 3.652, 8.122], [5.002, 7.804, 6.079], [8.697, 2.614, 5.595], [0.43, 7.81, 10.306], [8.28, 0.032, 5.621], [10.101, 0.425, 10.243], [7.424, 2.862, 11.951], [1.969, 6.655, 12.36], [8.926, 0.117, 9.166], [6.795, 2.115, 10.636], [7.47, 7.799, 19.772], [6.719, 10.214, 6.026], [3.318, 1.574, 5.767], [5.481, 2.404, 7.551], [5.445, 1.725, 13.794], [5.074, 0.734, 12.62], [8.514, 4.124, 6.153], [2.146, 0.589, 9.984], [6.064, 8.851, 5.401], [6.082, 6.494, 13.989], [1.203, 9.214, 12.442], [1.253, 4.799, 7.862], [2.819, 9.43, 12.516], [6.166, 2.26, 21.888], [8.906, 9.215, 19.574], [7.63, 2.257, 23.28], [8.932, 10.295, 15.342], [6.493, 3.502, 16.486], [0.912, 5.76, 21.891], [0.913, 9.264, 21.887], [0.915, 2.263, 21.897], [8.888, 9.273, 21.69], [3.677, 7.514, 23.646], [4.948, 2.228, 18.19], [0.496, 4.039, 15.926], [9.993, 7.278, 15.772], [6.483, 4.005, 23.71], [3.64, 9.274, 21.691], [0.74, 3.828, 17.842], [4.829, 0.296, 19.959], [3.675, 4.012, 23.657], [5.053, 7.508, 22.181], [7.635, 5.757, 23.279], [7.371, 7.112, 14.749], [1.238, 7.513, 23.699], [8.891, 2.261, 21.698], [5.047, 0.51, 22.18], [3.314, 2.304, 19.394], [9.76, 8.902, 17.738], [10.498, 5.762, 18.013], [10.297, 0.513, 22.182], [7.61, 0.581, 18.855], [6.077, 7.425, 18.459], [0.889, 7.483, 17.206], [6.488, 7.508, 23.706], [3.421, 5.789, 19.626], [5.745, 0.263, 18.13], [7.635, 9.262, 23.276], [3.255, 9.219, 19.621], [9.974, 0.472, 20.026], [2.04, 9.199, 16.876], [2.385, 5.76, 23.276], [6.162, 9.259, 21.891], [2.384, 2.261, 23.285], [8.922, 4.012, 23.653], [4.725, 4.04, 20.035], [1.231, 0.51, 23.709], [2.27, 2.421, 17.588], [2.329, 0.452, 19.411], [7.33, 5.872, 17.964], [10.101, 3.896, 20.014], [8.922, 0.509, 23.655], [10.069, 7.634, 20.101], [7.519, 3.726, 19.493], [6.041, 4.136, 18.279], [6.48, 0.51, 23.705], [2.283, 7.438, 19.055], [3.673, 0.513, 23.653], [1.234, 4.014, 23.711], [10.3, 7.513, 22.178], [8.84, 2.226, 19.582], [2.949, 6.342, 14.128], [10.299, 4.01, 22.185], [4.746, 7.485, 20.107], [8.89, 5.763, 21.694], [8.927, 7.514, 23.647], [3.642, 5.758, 21.694], [2.384, 9.265, 23.275], [3.64, 2.265, 21.699], [5.047, 4.006, 22.185], [6.928, 8.869, 17.262], [6.164, 5.756, 21.894], [8.506, 8.579, 15.961], [2.227, 6.743, 15.879], [3.332, 8.608, 13.817], [0.47, 3.701, 13.584], [8.936, 5.799, 19.553], [4.73, 5.797, 18.073], [2.262, 4.188, 19.332], [2.938, 4.399, 13.856], [4.175, 2.748, 15.681], [0.629, 0.497, 17.442], [3.452, 0.442, 12.685], [9.744, 2.472, 17.822], [3.87, 8.968, 15.939], [7.433, 1.59, 15.215], [8.262, 5.378, 12.363], [4.57, 8.968, 18.07], [8.699, 5.131, 16.0], [5.62, 7.147, 12.509], [3.422, 3.242, 11.587], [1.123, 2.017, 12.001]]}, "structure_after_r2SCAN": {"cell_angstrom": [10.5, 10.5, 29.0], "elements": "O O O O Si O Si O O O O O Si O O Si Si Si O Si Si O O O Si O Si O O Si O O O Si O O O O O Si Si O O Si O O O O O Si Si O O O O O O Si Si O Si O O O Si Si O O Si O O Si O Hf Hf O O O O O O O O O O O O Hf O O Hf Hf O O O Hf Hf O O Hf O Hf Hf O Hf Hf Hf Hf O O Hf O Hf O O O O O O O O O O Hf O O O O Hf Hf Hf Hf O O O O Hf O Hf O O Hf O O Sr Lu O O O Sr Sr O O Lu Sr O O Sr O Sr O", "tags": "01001111001000010100011011110001001000001110110010001011111100011010110121211222221112211222122211121112112111222212111121112122211212222221211111111111111111111", "positions_angstrom": [[7.958, 3.794, 7.649], [6.132, 8.497, 10.074], [5.118, 6.359, 5.349], [9.864, 5.05, 6.098], [2.898, 9.698, 9.566], [0.661, 2.84, 9.676], [7.441, 3.872, 12.888], [5.314, 1.35, 11.151], [9.252, 0.925, 7.8], [0.346, 1.408, 5.667], [4.57, 6.34, 14.76], [6.62, 9.999, 7.663], [1.799, 3.466, 8.611], [5.679, 4.941, 7.438], [5.818, 0.955, 5.49], [0.757, 7.615, 11.837], [1.825, 1.175, 6.345], [6.191, 8.273, 11.682], [1.164, 7.209, 6.556], [4.845, 2.131, 6.041], [5.746, 4.946, 5.805], [6.389, 3.312, 9.697], [4.581, -0.302, 16.092], [1.703, 10.051, 6.35], [0.805, 1.419, 10.489], [7.703, 8.009, 12.195], [8.574, 6.679, 11.891], [6.033, 4.59, 13.349], [5.318, 7.782, 7.679], [0.31, 5.913, 7.13], [3.46, 8.271, 6.004], [8.316, 3.266, 14.076], [8.858, 8.914, 8.829], [5.643, 9.071, 8.612], [3.214, 8.871, 10.957], [2.117, 8.838, 8.429], [7.311, 4.863, 5.34], [4.976, 3.59, 5.289], [1.847, 2.175, 7.633], [2.095, 8.552, 6.831], [9.531, 7.54, 9.373], [5.762, 9.607, 12.481], [7.565, 0.782, 9.854], [9.296, 1.217, 6.171], [9.97, 7.005, 12.611], [3.129, 3.765, 9.396], [4.357, 10.012, 8.93], [9.771, 6.56, 8.155], [8.549, 6.641, 10.285], [6.4, 3.652, 8.122], [5.002, 7.804, 6.079], [8.697, 2.614, 5.595], [0.358, 7.799, 10.276], [8.28, 0.032, 5.621], [10.063, 0.397, 10.214], [7.448, 2.643, 11.833], [1.889, 6.519, 12.172], [8.9, 0.082, 9.134], [6.721, 1.974, 10.554], [7.009, 7.133, 19.663], [6.719, 10.214, 6.026], [3.318, 1.574, 5.767], [5.481, 2.404, 7.551], [5.478, 1.472, 13.778], [5.049, 0.544, 12.585], [8.514, 4.124, 6.153], [2.144, 0.571, 9.964], [6.064, 8.851, 5.401], [5.861, 6.193, 13.79], [1.138, 9.104, 12.418], [1.253, 4.799, 7.862], [2.759, 9.292, 12.488], [5.68, 1.569, 21.704], [8.446, 8.533, 19.415], [7.145, 1.566, 23.096], [8.765, 9.804, 15.372], [6.11, 2.901, 16.347], [0.427, 5.069, 21.707], [0.427, 8.573, 21.703], [0.43, 1.572, 21.713], [8.403, 8.582, 21.506], [3.191, 6.823, 23.462], [4.527, 1.595, 18.014], [0.236, 3.514, 15.802], [9.684, 6.727, 15.642], [5.997, 3.314, 23.526], [3.154, 8.583, 21.507], [0.345, 3.16, 17.7], [4.364, -0.339, 19.761], [3.189, 3.321, 23.473], [4.567, 6.817, 21.997], [7.149, 5.066, 23.095], [7.141, 6.718, 14.602], [0.752, 6.822, 23.516], [8.405, 1.57, 21.514], [4.561, -0.181, 21.996], [2.893, 1.616, 19.247], [9.439, 8.243, 17.633], [10.105, 5.132, 17.861], [9.811, -0.178, 21.998], [7.196, -0.024, 18.65], [5.672, 6.772, 18.317], [0.529, 6.862, 17.143], [6.002, 6.817, 23.522], [3.014, 5.104, 19.455], [5.345, -0.349, 17.97], [7.15, 8.571, 23.092], [2.775, 8.572, 19.358], [9.505, -0.204, 19.838], [1.756, 8.595, 17.161], [1.899, 5.069, 23.092], [5.676, 8.568, 21.707], [1.898, 1.57, 23.101], [8.437, 3.321, 23.47], [4.295, 3.363, 19.868], [0.745, -0.181, 23.525], [1.828, 1.718, 17.44], [1.87, -0.17, 19.35], [6.927, 5.214, 17.85], [9.68, 3.206, 19.815], [8.436, -0.182, 23.471], [9.607, 6.958, 19.917], [7.087, 3.051, 19.35], [5.624, 3.49, 18.133], [5.994, -0.181, 23.522], [1.839, 6.695, 18.933], [3.187, -0.178, 23.469], [0.749, 3.323, 23.527], [9.814, 6.822, 21.994], [8.411, 1.567, 19.394], [2.738, 6.034, 13.936], [9.813, 3.318, 22.002], [4.299, 6.798, 19.918], [8.404, 5.072, 21.51], [8.441, 6.823, 23.463], [3.157, 5.067, 21.51], [1.898, 8.574, 23.091], [3.154, 1.574, 21.515], [4.561, 3.315, 22.001], [6.637, 8.231, 17.169], [5.678, 5.065, 21.71], [8.228, 8.075, 15.867], [1.929, 6.469, 15.653], [3.207, 8.38, 13.738], [0.246, 3.524, 13.456], [8.515, 5.107, 19.389], [4.32, 5.133, 17.885], [1.847, 3.51, 19.16], [2.688, 4.127, 13.673], [3.852, 2.05, 15.546], [0.187, -0.14, 17.302], [3.416, 0.294, 12.705], [9.276, 1.862, 17.579], [3.466, 8.384, 15.894], [7.457, 1.274, 15.196], [8.266, 5.152, 12.306], [4.252, 8.326, 17.929], [8.38, 4.684, 15.957], [5.46, 6.959, 12.36], [3.347, 3.025, 11.519], [1.071, 1.861, 11.998]]}, "run_times": ["melt and quench of 2 cells with the learned potential PET-MAD, 64 runs (161 atoms): 2,335 to 5,266 s each on 4 vCPUs (AMD EPYC, Intel Xeon).", "r²SCAN relaxation, 128 runs (161 atoms): 110 to 1,275 s each on 16 vCPUs (AMD EPYC, Intel Xeon).", "HSE06 single point, 4 runs (161 atoms): 382 to 676 s each on 16 vCPUs (AMD EPYC)."]}